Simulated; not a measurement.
{"material": "amorphous SiO₂/largely crystalline HfO₂ with an oxide layer of 50% B and 50% Ce", "family": "dipole layers between amorphous silica and largely crystalline hafnia", "design": {"dopant": "B", "codopant": "Ce", "share": 50}, "added_cations_1e14_per_cm2": {"B": 3.63, "Ce": 3.63}, "method": "Learned potentials made this structure. NEP89 quenched the two films, and PET-MAD relaxed them, and then, with every mass set to 25 u, melted the middle of the stack at 5000 K, held it at 3200 K for 4.5 ps, cooled it to 1400 K in 9 ps and then to 100 K, and relaxed it. r²SCAN at 500 eV (PAW, Γ point, dipole correction) then relaxed it for up to 12 steps, towards 0.12 eV/Å. Atoms tagged 0 stayed where the potentials put them, and those tagged 2 moved as one body. The undoped stacks' and crystalline oxides' values were calculated beforehand in the DFT code, with the same PAW files. A threshold shift is the vacuum step of a blank, which is the same stack with a layer of HfO₂, less this stack's.", "check_against_measurements": "This method missed its check: for six elements, differences between mean shifts were 0.32 V off, where 0.25 was allowed and predicting no change gives 0.44. That supports a large change's direction, and not its size. The other quantities are unchecked. No measured shift was compared for B. No measured shift was compared for Ce.", "limits": "There is no silicon channel, gate metal or fixed charge, and the layer was put at the interface by hand. The potentials have no explicit long-range electrostatics. PET-MAD's energies favour large dipoles more than r²SCAN's do, so it probably exaggerates differences between layers. The slab's free faces can set its gap. The melt's height is fixed by an assumed volume for each oxide, which the added thickness mostly repeats.", "note": "This is one small glass. Its step scatters from glass to glass by 0.6 to 1.2 V, depending on the layer, so only the mean of many is a prediction. A state's shares are as the DFT code divides it among the atoms, and another division would give other shares.", "zero_of_the_shifts": "The blank only adds HfO₂ to HfO₂, which should shift nothing, yet its vacuum step lies 0.26 ± 0.05 V from that of the stack with no layer, for an unknown cause. So the zero of these shifts is unsure by about that much, and those from the blank were mostly more negative than the measured ones.", "threshold_shift_of_all_cells_V": {"mean": -0.518, "standard_error": 0.064, "cells": 124, "mean_from_the_stack_with_no_layer": -0.257}, "r2SCAN": {"vacuum_step_hafnia_less_silica_eV": -2.206, "slab_gap_eV": 1.599, "highest_filled_state_shares": {"Si": 0.02, "O": 0.96, "Hf": 0.01, "Ce": 0.01, "B": 0.0}, "lowest_empty_state_shares": {"Si": 0.0, "O": 0.04, "Hf": 0.0, "Ce": 0.96, "B": 0.0}, "threshold_shift_V": 0.34, "largest_force_left_eV_per_angstrom": 0.115, "dopants": {"B": {"effective_coordination_number": 2.95, "oxygen_bond_angstrom": 1.369, "share_of_its_oxygens_on_Si": 0.5, "share_of_its_oxygens_on_Hf": 0.33}, "Ce": {"effective_coordination_number": 3.73, "oxygen_bond_angstrom": 2.15, "share_of_its_oxygens_on_Si": 0.22, "share_of_its_oxygens_on_Hf": 0.78}}, "Si_O_Si_bridges": 41, "oxygens_on_one_Si": 14, "O_O_bonds": 0}, "structure_from_the_learned_potentials": {"cell_angstrom": [10.5, 10.5, 29.0], "elements": "Si O O O O Si O Si O O O O O O O O Si O O O O Si Si O Si Si Si Si O O O O O O O O O Si O O O Si Si O O O Si O Si Si Si Si O O Si O O O O O O O Si Si O O Si Si O Si O O O O O O O Hf O O O O O O Hf Hf Hf Hf Hf Hf Hf O O Hf Hf Hf Hf Hf Hf Hf Hf Hf Hf O O O O O Hf O O O Hf O O Hf O O O O O O O O O O O O O Hf O O Hf O O O O O Hf O O O O O O Ce B O O Ce O O Ce O B O O O O O Ce O B O O B", "tags": "0000011001100101111111111000100010000001101111100111010010010100111111102211121211121211122221211111122122122111212211122212221222112222111221121111111111111111111111", "positions_angstrom": [[9.438, 1.567, 7.255], [3.667, 6.087, 7.414], [10.252, 8.343, 5.634], [7.912, 2.169, 7.408], [0.241, 3.894, 8.536], [3.844, 7.62, 14.776], [6.007, 1.64, 9.089], [0.986, 3.529, 7.163], [6.335, 0.138, 7.169], [0.31, 4.362, 15.42], [10.305, 0.006, 11.08], [3.45, 8.221, 8.938], [4.907, 9.695, 5.277], [1.372, 2.033, 10.716], [9.073, 8.654, 8.134], [7.184, 5.922, 11.214], [6.296, 7.006, 10.441], [8.74, 4.042, 10.193], [5.146, 6.404, 9.477], [6.168, 3.676, 10.667], [5.817, 8.055, 11.558], [9.767, 7.729, 16.564], [4.826, 1.372, 13.102], [1.619, 5.932, 19.291], [9.983, 4.873, 9.571], [6.342, 1.71, 7.524], [2.511, 9.424, 8.347], [1.383, 8.343, 5.838], [1.224, 6.11, 13.142], [2.467, 2.821, 7.285], [5.47, 8.047, 7.218], [5.261, 2.635, 6.708], [5.675, 1.311, 11.721], [9.355, 0.16, 6.474], [1.267, 4.969, 6.488], [10.402, 2.577, 6.399], [9.43, 6.233, 8.874], [3.481, 10.419, 5.689], [10.253, 1.352, 8.649], [1.79, 10.299, 9.455], [0.319, 10.498, 14.627], [2.72, 5.62, 6.168], [7.516, 4.342, 11.223], [0.472, 5.407, 10.724], [3.863, 2.525, 10.213], [6.722, 7.647, 13.753], [2.732, 2.643, 11.36], [7.583, 8.795, 5.889], [6.082, 9.27, 6.354], [5.442, 2.274, 10.427], [9.632, 9.268, 11.897], [8.808, 7.654, 9.322], [2.229, 6.995, 5.404], [0.074, 8.492, 17.767], [9.071, 9.065, 6.545], [2.196, 9.582, 5.119], [0.452, 7.421, 15.417], [1.453, 8.596, 7.444], [3.56, 4.339, 5.501], [9.305, 8.168, 10.757], [3.37, 10.364, 7.33], [0.011, 8.375, 12.958], [4.518, 7.212, 8.227], [3.714, 2.834, 6.188], [8.672, 8.734, 15.867], [7.723, 4.316, 15.566], [0.055, 7.01, 13.811], [1.097, 4.852, 12.11], [7.212, 7.734, 9.359], [0.622, 0.818, 9.946], [2.532, 4.199, 11.76], [3.457, 1.497, 5.258], [0.219, 9.735, 21.854], [3.724, 1.961, 22.063], [0.158, 3.722, 12.737], [3.482, 7.241, 17.723], [5.071, 8.254, 20.136], [7.222, 0.489, 23.443], [2.98, 3.963, 17.853], [7.218, 9.735, 21.856], [1.38, 1.84, 16.861], [7.935, 2.238, 17.802], [5.644, 2.856, 20.244], [5.47, 6.896, 23.874], [7.372, 1.943, 19.684], [3.722, 0.487, 23.442], [9.249, 3.909, 14.095], [7.756, 10.079, 17.653], [3.432, 6.896, 19.677], [1.97, 8.326, 22.339], [8.971, 3.079, 22.359], [8.969, 4.453, 23.828], [1.972, 1.639, 23.878], [6.832, 2.467, 15.828], [5.471, 8.326, 22.339], [10.116, 1.83, 18.22], [3.447, 2.388, 16.65], [8.824, 0.072, 14.686], [0.168, 9.306, 19.714], [3.761, 3.523, 19.629], [4.405, 10.277, 19.511], [7.22, 5.745, 23.453], [3.72, 5.746, 23.453], [7.067, 0.365, 15.939], [8.97, 6.895, 23.874], [5.469, 9.7, 23.806], [8.662, 2.055, 14.675], [1.968, 4.453, 23.828], [5.472, 3.078, 22.36], [8.501, 9.935, 12.839], [2.005, 8.491, 20.207], [7.104, 8.218, 17.986], [0.22, 5.745, 23.452], [8.864, 0.329, 19.299], [3.718, 4.486, 21.874], [0.221, 0.489, 23.442], [9.192, 6.129, 13.983], [3.266, 3.923, 15.326], [0.086, 3.816, 18.07], [0.219, 4.487, 21.872], [5.47, 4.454, 23.827], [7.221, 4.488, 21.873], [0.919, 0.408, 18.888], [0.221, 1.964, 22.063], [8.973, 9.698, 23.807], [1.969, 6.895, 23.872], [8.998, 6.397, 16.97], [3.721, 7.209, 22.057], [0.22, 7.209, 22.055], [8.971, 8.324, 22.339], [8.906, 5.614, 19.765], [4.908, 8.003, 15.991], [1.972, 3.078, 22.359], [8.972, 1.638, 23.881], [7.22, 7.208, 22.056], [7.222, 1.963, 22.064], [1.877, 3.327, 20.309], [9.141, 2.874, 20.168], [0.184, 4.673, 19.834], [5.473, 1.638, 23.881], [1.972, 9.7, 23.807], [4.67, 5.398, 19.557], [7.824, 3.91, 12.711], [3.716, 9.734, 21.854], [4.099, 9.495, 17.728], [1.258, 10.276, 16.371], [3.963, 5.081, 15.16], [3.328, 1.909, 12.69], [2.911, 8.978, 14.821], [7.363, 6.839, 19.544], [6.265, 0.27, 19.065], [9.573, 0.426, 16.83], [1.433, 5.15, 16.74], [5.33, 2.64, 17.073], [5.691, 7.761, 12.879], [8.979, 8.273, 20.24], [5.277, 5.298, 15.13], [4.41, 7.487, 13.302], [3.089, 6.229, 15.166], [4.522, 10.324, 13.621], [7.211, 6.393, 15.373], [5.57, 2.173, 14.275], [4.211, 8.245, 17.186], [3.283, 0.674, 15.475], [3.66, 1.515, 18.892], [3.617, 10.189, 14.607]]}, "structure_after_r2SCAN": {"cell_angstrom": [10.5, 10.5, 29.0], "elements": "Si O O O O Si O Si O O O O O O O O Si O O O O Si Si O Si Si Si Si O O O O O O O O O Si O O O Si Si O O O Si O Si Si Si Si O O Si O O O O O O O Si Si O O Si Si O Si O O O O O O O Hf O O O O O O Hf Hf Hf Hf Hf Hf Hf O O Hf Hf Hf Hf Hf Hf Hf Hf Hf Hf O O O O O Hf O O O Hf O O Hf O O O O O O O O O O O O O Hf O O Hf O O O O O Hf O O O O O O Ce B O O Ce O O Ce O B O O O O O Ce O B O O B", "tags": "0000011001100101111111111000100010000001101111100111010010010100111111102211121211121211122221211111122122122111212211122212221222112222111221121111111111111111111111", "positions_angstrom": [[9.438, 1.567, 7.255], [3.667, 6.087, 7.414], [10.252, 8.343, 5.634], [7.912, 2.169, 7.408], [0.241, 3.894, 8.536], [3.707, 7.59, 14.802], [5.965, 1.636, 9.086], [0.986, 3.529, 7.163], [6.335, 0.138, 7.169], [0.134, 4.302, 15.467], [10.304, -0.005, 11.099], [3.45, 8.221, 8.938], [4.907, 9.695, 5.277], [1.318, 2.049, 10.715], [9.073, 8.654, 8.134], [7.148, 5.917, 11.236], [6.271, 7.001, 10.448], [8.703, 4.044, 10.179], [5.167, 6.384, 9.451], [6.126, 3.661, 10.656], [5.677, 8.01, 11.551], [9.584, 7.677, 16.596], [4.714, 1.339, 13.091], [1.417, 5.87, 19.312], [9.962, 4.863, 9.563], [6.342, 1.71, 7.524], [2.511, 9.424, 8.347], [1.383, 8.343, 5.838], [1.098, 6.073, 13.196], [2.467, 2.821, 7.285], [5.47, 8.047, 7.218], [5.261, 2.635, 6.708], [5.576, 1.287, 11.717], [9.355, 0.16, 6.474], [1.267, 4.969, 6.488], [10.402, 2.577, 6.399], [9.43, 6.233, 8.874], [3.481, 10.419, 5.689], [10.253, 1.352, 8.649], [1.789, 10.304, 9.461], [0.185, 10.427, 14.66], [2.72, 5.62, 6.168], [7.471, 4.333, 11.2], [0.423, 5.38, 10.75], [3.811, 2.561, 10.229], [6.578, 7.641, 13.75], [2.67, 2.654, 11.364], [7.583, 8.795, 5.889], [6.082, 9.27, 6.354], [5.386, 2.266, 10.419], [9.602, 9.26, 11.896], [8.811, 7.656, 9.324], [2.229, 6.995, 5.404], [-0.134, 8.442, 17.811], [9.071, 9.065, 6.545], [2.196, 9.582, 5.119], [0.289, 7.355, 15.471], [1.453, 8.596, 7.444], [3.56, 4.339, 5.501], [9.34, 8.15, 10.756], [3.37, 10.364, 7.33], [-0.105, 8.346, 13.019], [4.518, 7.212, 8.227], [3.714, 2.834, 6.188], [8.521, 8.694, 15.878], [7.579, 4.257, 15.534], [-0.08, 6.97, 13.848], [1.016, 4.826, 12.141], [7.217, 7.77, 9.423], [0.608, 0.808, 9.946], [2.468, 4.197, 11.821], [3.457, 1.497, 5.258], [-0.005, 9.654, 21.892], [3.5, 1.88, 22.101], [0.078, 3.69, 12.766], [3.293, 7.193, 17.749], [4.844, 8.22, 20.153], [6.998, 0.408, 23.481], [2.792, 3.91, 17.908], [6.994, 9.654, 21.894], [1.216, 1.784, 16.898], [7.773, 2.16, 17.822], [5.42, 2.749, 20.277], [5.246, 6.814, 23.912], [7.186, 1.886, 19.703], [3.498, 0.406, 23.48], [9.137, 3.827, 14.083], [7.601, 10.05, 17.646], [3.21, 6.865, 19.709], [1.746, 8.245, 22.377], [8.747, 2.998, 22.397], [8.745, 4.372, 23.866], [1.748, 1.558, 23.916], [6.694, 2.41, 15.827], [5.247, 8.244, 22.377], [9.961, 1.778, 18.247], [3.322, 2.324, 16.734], [8.696, 0.009, 14.677], [-0.049, 9.27, 19.755], [3.555, 3.486, 19.69], [4.242, 10.246, 19.522], [6.996, 5.664, 23.491], [3.496, 5.665, 23.491], [6.921, 0.317, 15.937], [8.746, 6.813, 23.912], [5.245, 9.619, 23.844], [8.547, 1.991, 14.679], [1.744, 4.372, 23.866], [5.248, 2.996, 22.398], [8.435, 9.928, 12.805], [1.765, 8.408, 20.25], [6.937, 8.192, 18.015], [-0.004, 5.664, 23.49], [8.695, 0.273, 19.33], [3.494, 4.404, 21.912], [-0.003, 0.408, 23.48], [9.054, 6.087, 14.005], [3.104, 3.9, 15.407], [-0.095, 3.771, 18.1], [-0.005, 4.406, 21.91], [5.246, 4.373, 23.865], [6.997, 4.406, 21.911], [0.752, 0.347, 18.934], [-0.003, 1.883, 22.101], [8.749, 9.617, 23.845], [1.745, 6.814, 23.91], [8.798, 6.357, 17.006], [3.497, 7.128, 22.095], [-0.004, 7.127, 22.093], [8.747, 8.243, 22.377], [8.747, 5.581, 19.829], [4.753, 7.954, 16.039], [1.748, 2.997, 22.397], [8.748, 1.556, 23.919], [6.996, 7.127, 22.094], [6.998, 1.882, 22.102], [1.66, 3.238, 20.339], [8.94, 2.816, 20.205], [0.001, 4.606, 19.874], [5.249, 1.557, 23.919], [1.748, 9.619, 23.845], [4.424, 5.346, 19.612], [7.751, 3.877, 12.692], [3.492, 9.653, 21.892], [3.906, 9.444, 17.761], [1.116, 10.225, 16.414], [3.795, 5.05, 15.178], [3.23, 1.892, 12.692], [2.781, 8.954, 14.862], [7.209, 6.818, 19.551], [6.089, 0.222, 19.051], [9.42, 0.383, 16.85], [1.282, 5.085, 16.771], [5.205, 2.676, 17.069], [5.544, 7.746, 12.873], [8.751, 8.221, 20.272], [5.108, 5.281, 15.077], [4.271, 7.491, 13.325], [2.933, 6.207, 15.185], [4.372, 10.305, 13.637], [7.064, 6.319, 15.32], [5.464, 2.132, 14.268], [4.032, 8.194, 17.217], [3.16, 0.646, 15.523], [3.498, 1.474, 18.822], [3.484, 10.169, 14.64]]}, "run_times": ["melt and quench of 2 cells with the learned potential PET-MAD, 64 runs (166 atoms): 3,548 to 6,232 s each on 4 vCPUs (AMD EPYC, Intel Xeon).", "r²SCAN relaxation, 127 runs (166 atoms): 503 to 9,206 s each on 16 vCPUs (AMD EPYC, Intel Xeon).", "HSE06 single point, 4 runs (166 atoms): 653 to 1,732 s each on 16 vCPUs (AMD EPYC, Intel Xeon)."]}